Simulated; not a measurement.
{"formula": "Ti2Fe3Pt4", "space_group": "C2/m", "property": "orbital make-up of the electronic states", "method": {"name": "r²SCAN, with Löwdin's projections of the states", "program": "our DFT code", "known_error": "In our tests on 61 crystals, our DFT code and VASP agreed within 0.05 eV on a centre and 1 point on a share nine times in ten, but another choice of orbitals often changes a share by 10 to 60% of itself, and typically moves a centre by 0.1 eV, or by 0.3 for an early metal's d and 0.7 for a metal's p."}, "notes": ["Our DFT code projects the states on free atoms' orbitals, made orthogonal by Löwdin's method, and our own script averages over energy, so counts and shares are approximate.", "A shell's centre is the mean energy of the middle 80% of its filled states, over all its element's atoms, and its marks are the means around their 10% and 90% points. Its count includes its share of the bonds, so a formally empty shell has one too.", "Energies are from the Fermi level, and states are counted down to −12 eV, or −17 for Ti 3d. A shell may have gaps between its marks, so its centre is a mean and needn't be a level. Weight in a distant band can pull a mark far out, and the centre too.", "Densities of states are of both spins, and are converged to about 5%, except beside narrow peaks and in dips. Those at the Fermi level are averaged over about 0.1 eV, so beside a steep edge they take in its tail.", "The rest of the states lies in shells that aren't named, such as most elements' outer s, or in no orbital, as between the atoms. Most metals' empty p shells aren't projected on, so their neighbours' counts and shares take in part of that weight.", "These states are calculated without spin–orbit coupling, which would split Pt 5d.", "The remaining notes are on the crystal's structure and ground state.", "r²SCAN puts the magnetic metals Cr, Fe and Co too low in energy beside many of their compounds, so one that has been made can seem unstable, most of all where that element is among its competing phases.", "r²SCAN can give a metal moments that are too large, or that the real one lacks, and can choose the wrong order."], "values": {"filled_shells": {"Ti 3d": {"electrons_per_atom": 2.9, "centre_eV": -2.44, "lower_mark_eV": -5.7, "upper_mark_eV": -0.3}, "Fe 3d": {"electrons_per_atom": 6.6, "centre_eV": -3.05, "lower_mark_eV": -5.2, "upper_mark_eV": -0.8}, "Pt 5d": {"electrons_per_atom": 8.9, "centre_eV": -4.04, "lower_mark_eV": -5.9, "upper_mark_eV": -1.8}}, "states_at_the_fermi_level_per_eV_per_atom": 0.6, "mean_states_per_eV_per_atom_in_ranges_from_the_fermi_level": {"−1.5 to 0 eV": 0.78, "−0.3 to 0 eV": 0.7, "0 to 0.3 eV": 0.53, "0 to 1.5 eV": 0.83}, "shares_at_the_fermi_level_percent": {"Fe 3d": 35, "Ti 3d": 31, "Pt 5d": 17, "the rest": 17}, "states_at_the_fermi_level_per_eV_per_atom_of_its_element": {"Ti 3d": 0.82, "Fe 3d": 0.63, "Pt 5d": 0.22}}, "structure": {"cell": {"a": 8.61, "b": 3.825, "c": 8.166, "beta": 106.58}, "sites": [["Ti", "4i", 0.3363, 0, 0.7823], ["Fe", "2a", 0, 0, 0], ["Fe", "4i", 0.3355, 0, 0.4494], ["Pt", "4i", 0.0053, 0, 0.3346], ["Pt", "4i", 0.3314, 0, 0.1133]], "relaxed_in": "r²SCAN", "starting_structure": "a calculated one from the Alexandria database"}, "ground_state": {"method": "r²SCAN", "program": "our DFT code", "energy_above_hull_meV_per_atom": 76, "magnetic_order": "ferromagnetic"}, "notes_on_the_results": {"notes": ["Within 1.5 eV of the Fermi level the density of states, per eV and atom and averaged over about 0.1 eV, is highest (1.16) at +1.35 eV. Within 1.5 eV of the Fermi level it is lowest (0.51) at +0.20 eV."]}, "run_times": {"this_property": ["Our DFT code, r²SCAN single point with density of states (9 atoms, 500 k-points, 3,249-point k-mesh for the density of states, spin-polarised): 2.0 min on 16 vCPUs (AMD EPYC)."]}}